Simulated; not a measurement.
{"formula": "ErCoSn", "space_group": "Pnma", "property": "altermagnetism and spin splitting", "method": {"name": "r²SCAN", "program": "Our DFT code and BoltzTraP2 26.3.1", "known_error": "Its classing of a given order agreed with a second analysis for all 137 antiferromagnets in our tests, and r²SCAN overstated the largest splitting by 40% in the one metal that we set against photoemission (Yang et al., arXiv:2405.12575)."}, "notes": ["In the calculated order, spins are parallel out to 3.37 Å, and opposed in all of the Co–Co pairs at 4.54 Å and in 2/3 at 4.55 Å. The real crystal's pattern can be another.", "A mean splitting is over a k-mesh with points where symmetry allows no splitting, which in our tests made it typically 5% too low, and can hide most of a small one.", "The class leaves out the moments of the 4f electrons that are held in the core, and so holds only while those have no order of their own.", "The remaining notes are on the crystal's structure and ground state.", "Er is calculated as trivalent, with its 4f electrons held in the core, so their moment and levels are left out. Its PAW file is pslibrary's, regenerated with an added f projector that was set by agreement with VASP.", "r²SCAN puts the magnetic metals Cr, Fe and Co too low in energy beside many of their compounds, so one that has been made can seem unstable, most of all where that element is among its competing phases.", "A non-collinear magnetic order, of which none was calculated, may be lower.", "The ground state's values with spin–orbit coupling are our DFT code's without it, plus the changes that VASP finds in r²SCAN, since our DFT code can't add it with our PAW files that hold 4f electrons in the core.", "r²SCAN can give a metal moments that are too large, or that the real one lacks, and can choose the wrong order."], "caution": "Some of these results are doubtful; see the notes after them.", "values": {"is_altermagnet_without_4f_moments": true, "largest_spin_moment_within_a_sphere_without_4f_moments_μB": 1.57, "wave_type": "d", "mean_splitting_in_the_top_1_eV_of_filled_states_eV": 0.044, "mean_splitting_in_the_bottom_1_eV_of_empty_states_eV": 0.063, "largest_splitting_in_those_filled_states_eV": 0.265, "largest_spin_polarisation_of_a_current_percent": null, "is_clearly_below_other_sorts_of_order": null, "best_other_order_less_best_altermagnet_meV_per_magnetic_atom": 8.3}, "structure": {"cell": {"a": 7.245, "b": 4.557, "c": 7.416}, "sites": [["Er", "4c", 0.023, 0.25, 0.2136], ["Co", "4c", 0.3422, 0.25, 0.9342], ["Sn", "4c", 0.2107, 0.25, 0.6024]], "relaxed_in": "r²SCAN", "starting_structure": "a calculated one from the Materials Project"}, "ground_state": {"method": "r²SCAN", "program": "our DFT code", "energy_above_hull_meV_per_atom": 27, "magnetic_order_without_4f_moments": "antiferromagnetic"}, "notes_on_the_results": {"notes": ["It is an altermagnet, of d-wave type. No translation or inversion takes one spin's atoms to the other's, but a twofold screw rotation does. So the two spins' bands are split, with a sign that changes across two surfaces through Γ. Of the orders that were searched, the best that isn't an altermagnet lies 8.3 meV per Co higher. That compares the best order of each sort on the structure and k-points of the search's rougher runs, and so leaves out what each gains by relaxing. An order that alternates from cell to cell is no altermagnet. For each of the 7 distinct ways to double the cell, the one that is most like this order was also run, with no atom moved from this order's own relaxed structure. The lowest of those, which alternates across the (010) planes, lies 13 meV per Co higher. The energy that is given for the best other order counts the lowest of the doubled cells too.", "The splittings leave out spin–orbit coupling, and are between each band and the same band of the other spin at its k-point. The largest splitting found in the top 1 eV of the filled states is 0.27 eV, between −0.81 and −0.55 eV from the Fermi level, at a point near k = (0.21, 0.28, 0.21). Bands are paired in order of energy, which understates a splitting where they cross. By BoltzTraP2, at 300 K and with one relaxation time for both spins, a current is polarised by 2% at most, which is less than the k-mesh resolves. Here k is in the reciprocal axes of the conventional cell.", "The remaining notes are on the crystal's structure and ground state.", "Learned potentials relaxed some other structures of this formula and put them higher, and DFT didn't calculate them, so one may still be lower."]}, "run_times": {"this_property": ["BoltzTraP2, band interpolation and Boltzmann transport for one spin (12 atoms, 7 bands, 250 irreducible k-points): 3 s on 16 vCPUs (AMD EPYC).", "Our DFT code, r²SCAN single point, 8 runs (spin-polarised): from 20 s (12 atoms, 192 k-points) to 96 s (24 atoms, 96 k-points) on 16 vCPUs (AMD EPYC), summing to 6.7 min.", "Together these used 1.8 vCPU-hours."]}}